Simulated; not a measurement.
{"formula": "Ni2VTeSe2", "space_group": "P2_1/m", "property": "magnetic ground state among collinear orders", "method": {"name": "r²SCAN+rVV10", "program": "dft", "known_error": "On metals of V to Ni other than oxides and halides in our tests, it told rightly whether a magnet has a net moment or is an antiferromagnet in 82 of 96, made strong magnets' net moments 14% too large on average, and gave moments to 13 of 22 that have no magnetic order. Its competing phases and elements may have used any of our builds. Put on one zero, their energies agreed within 0.13 meV per atom in nine of ten, but about one magnetic run in fifty ended in another state."}, "notes": ["The moments are spins alone, and a site's is that within a sphere whose radius is about 0.4 of its atom's shortest bond.", "A label such as Ni2 counts that element's sites, in the structure's order.", "The values with spin–orbit coupling rest on a further run, with no atom moved and the spins started along c. All the others leave it out.", "Plain r²SCAN's moments in the antiferromagnetic metals that we tested were about right where the measured ones are large, but 1 to 2 μB too high where those are about 2 μB or less. Plain r²SCAN also gives moments, small or large, to many metals that have no magnetic order.", "Without a U, r²SCAN+rVV10 can turn an insulating sulfide or selenide with moments into a metal, as r²SCAN did GaV₄S₈ in our tests, though most such metals had no gap in HSE06 either."], "caution": "Some of these results are doubtful; see the notes after them.", "structure": {"cell": {"a": 7.28, "b": 3.638, "c": 9.534, "beta": 106.71}, "sites": [["Ni", "2e", 0.043, 0.25, 0.4299], ["Ni", "2e", 0.5898, 0.25, 0.087], ["V", "2e", 0.2121, 0.25, 0.7099], ["Te", "2e", 0.7186, 0.25, 0.5011], ["Se", "2e", 0.5508, 0.25, 0.8315], ["Se", "2e", 0.9267, 0.25, 0.1732]], "relaxed_in": "r²SCAN+rVV10", "starting_structure": "a calculated one from the Open Quantum Materials Database"}, "values": {"magnetic_order": "antiferromagnetic", "kind_of_order_is_decided_in_this_method": true, "net_moment_μB_per_formula_unit": 0.0, "site_moments_μB": {"Ni2": [0.51, -0.51], "V": [1.05, -1.05], "Se1": [0.09, -0.09], "Se2": [0.07, -0.07]}, "with_spin_orbit": {"sizes_of_spin_moments_μB": {"Ni": {"from": 0.0, "to": 0.51}, "V": 1.05}}, "without_it_on_the_same_k_points": {"sizes_of_spin_moments_μB": {"Ni": {"from": 0.0, "to": 0.5}, "V": 1.05}}, "list_of_orders": [{"order": "the ground state's order (spins opposed in none of the Ni2–Ni2 pairs at 2.56 Å, all of the Ni2–V pairs at 2.74 Å and none at 6.53 Å)", "energy_meV_per_magnetic_atom": -7.4}, {"order": "spins opposed in none of the Ni2–Ni2 pairs at 2.56 Å, all of the Ni2–V pairs at 2.74 Å and all at 6.53 Å", "energy_meV_per_magnetic_atom": -4.9}, {"order": "spins opposed in none of the Ni2–Ni2 pairs at 2.56 Å, all of the Ni1–V pairs at 2.60 Å, all of the Ni2–V pairs at 2.74 Å, all of the Ni1–Ni2 pairs at 5.83 Å and none of the Ni2–V pairs at 6.53 Å (0.4 μB on Ni)", "energy_meV_per_magnetic_atom": -3.5}, {"order": "spins opposed in none of the Ni2–Ni2 pairs at 2.56 Å, all of the Ni1–V pairs at 2.60 Å, all of the Ni2–V pairs at 2.74 Å, none of the Ni1–Ni2 pairs at 5.83 Å and all of the Ni2–V pairs at 6.53 Å (0.4 μB on Ni)", "energy_meV_per_magnetic_atom": 0}]}, "ground_state": {"method": "r²SCAN+rVV10", "program": "dft", "energy_above_hull_meV_per_atom": 64}, "notes_on_the_results": {"notes": ["By their coarse meshes of k-points, the list's energies can be several meV off.", "Spins are parallel out to 2.55 Å, and opposed in all of the Ni2–V pairs at 2.74 Å and in none of the Ni2–Ni2 pairs at 3.64 Å.", "This is the lowest state found from 45 collinear starts. The list's distances and energies, per magnetic atom, are from rougher runs with fewer k-points, on the structure relaxed from parallel spins. With the two compared states relaxed and with the full k-points, this state lies 6.0 meV per magnetic atom below the state that parallel spins led to. Some spins of a parallel start turned over by themselves, so there is no relaxed parallel state to compare with. The list leaves out further states, from +0.7 up. The atoms that count as magnetic here are half of the Ni and all of the V."]}}